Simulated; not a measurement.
{"formula": "Sr2SeAt2", "space_group": "P-3m1", "property": "electric field gradients and quadrupole couplings", "method": {"name": "r²SCAN+rVV10", "program": "dft", "known_error": "In our tests on 74 crystals, 83 quadrupole couplings of various elements lay typically 10% from the measured ones, and within 25% four times in five, though small ones can be far off."}, "notes": ["The gradients are for atoms at rest. Vzz is the tensor's principal value of largest size. A coupling is the size of eQVzz/h, for the isotope's tabulated quadrupole moment Q (Stone, IAEA, INDC(NDS)-0833, 2021).", "Spin–orbit coupling is left out, which can move the gradients at and beside At. In our tests it moved some heavy elements' by next to nothing, and Bi's in Bi₂Se₃ by over half.", "We haven't compared a gradient at At with measurement, so the known error doesn't cover it.", "The remaining notes are on the crystal's structure and ground state.", "Nearly all the compounds of At from which the hull is built are copies of like elements' compounds, so a missing competing phase is likelier than usual.", "Spin–orbit coupling, left out unless a result names it, is strong in At. In our r²SCAN tests it raised four astatides' formation energies by 0.2 eV per At atom, lowered KAtF₄'s by as much, and narrowed the astatides' gaps by up to 0.9 eV.", "The gap in r²SCAN+rVV10 is typically 20 to 30% too narrow, by our tests.", "With spin–orbit coupling a gap in r²SCAN+rVV10 is usually too narrow, so it needn't be nearer the real one than the gap without."], "structure": {"cell": {"a": 4.58, "c": 11.039}, "sites": [["Sr", "2d", "1/3", "2/3", 0.1585], ["Se", "1a", 0, 0, 0], ["At", "2d", "1/3", "2/3", 0.6571]], "relaxed_in": "r²SCAN+rVV10", "starting_structure": "a guess, made by putting other elements into another crystal's structure, with its cell estimated from like compounds, by learned potentials and a fit to DFT's volumes"}, "values": {"sites": {"Sr": {"Vzz_1e21_V_per_m2": 0.182, "asymmetry": 0.0, "Vzz_axis": "along c", "isotope": "87Sr", "quadrupole_coupling_size_MHz": 1.34, "highest_NQR_line_MHz": 0.224}, "Se": {"Vzz_1e21_V_per_m2": -2.63, "asymmetry": 0.0}, "At": {"Vzz_1e21_V_per_m2": 12.4, "asymmetry": 0.0}}}, "ground_state": {"method": "r²SCAN+rVV10", "program": "dft", "energy_above_hull_meV_per_atom": 20, "magnetic_order": "none"}, "run_times": {"this_property": ["r²SCAN+rVV10 single point with electric field gradients (5 atoms, 243 k-points): 19 s on 4 vCPUs (Intel Xeon)."]}}